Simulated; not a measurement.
{"formula": "NiCu5Zn", "space_group": "Cm", "property": "plasma frequency and Fermi velocity", "method": {"name": "r²SCAN", "program": "The DFT code and BoltzTraP2 26.3.1", "known_error": "In our tests on 28 metals, its plasma frequencies missed the measured ones by 13% in the median and were mostly too high, most of all in the magnets Fe and FeSn, at 1.7 and 2.6 times the measured."}, "notes": ["BoltzTraP2 interpolated the bands from 2018 irreducible k-points. The sums over the Fermi surface are at 300 K, without spin–orbit coupling. The plasma frequency is Drude's, unscreened. All electrons are taken to have one mean free path λ, which isn't calculated. Correlations that make electrons heavier are left out."], "values": {"plasma_frequency_eV": 7.22, "rms_fermi_velocity_1e5_m_per_s": 7.91, "resistivity_times_mean_free_path_1e-16_ohm_m2": 7.62, "lowest_plasma_frequency_eV": 7.15, "highest_plasma_frequency_eV": 7.32, "resistivity_times_mean_free_path_along_best_axis_1e-16_ohm_m2": 7.28, "resistivity_times_mean_free_path_along_worst_axis_1e-16_ohm_m2": 7.92}, "structure": {"cell": {"a": 7.978, "b": 3.617, "c": 5.64, "beta": 98.17}, "sites": [["Ni", "2a", 0, 0, 0], ["Cu", "2a", 0.1426, 0, 0.4244], ["Cu", "2a", 0.2848, 0, 0.861], ["Cu", "2a", 0.4306, 0, 0.2797], ["Cu", "2a", 0.5716, 0, 0.7192], ["Cu", "2a", 0.7144, 0, 0.1417], ["Zn", "2a", 0.8589, 0, 0.5747]], "relaxed_in": "r²SCAN", "starting_structure": "a calculated one from the Alexandria database"}, "ground_state": {"method": "r²SCAN", "program": "dft", "energy_above_hull_meV_per_atom": 40, "magnetic_order": "none"}, "notes_on_the_results": {"notes": ["The plasma frequency is 7.32 eV at 8° from the normal to the bc plane, 7.17 at 8° from c and 7.15 along b, with a root mean square of 7.22. On their own k-mesh, these sums have 0.37 states per eV and atom at the Fermi level.", "The resistivity times λ is 7.28 × 10⁻¹⁶ Ω m² at 3° from a, 7.70 along b and 7.92 at 3° from the normal to the ab plane, with a harmonic mean of 7.62."]}, "run_times": {"this_property": ["r²SCAN single point with band energies, 6 runs (7 atoms, 576 k-points): from 15 s (bands at 262 k-points) to 30 s (bands at 1,009 k-points) on 16 vCPUs (AMD EPYC), summing to 2.1 min.", "BoltzTraP2, band interpolation and Boltzmann transport, 3 runs (7 atoms, 5 bands): from 14 s (262 irreducible k-points) to 37 s (2,018 irreducible k-points) on 4 vCPUs (AMD EPYC), summing to 66 s.", "Together these used 38 vCPU-minutes."]}}